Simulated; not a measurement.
{"formula": "Cs4La3PuS8", "space_group": "R-3m", "property": "effective masses", "method": {"name": "r²SCAN+rVV10 without spin–orbit coupling or phonons, as the bare bands' conductivity masses, averaged over each edge's carriers at 300 K", "program": "The DFT code and BoltzTraP2 26.3.1"}, "notes": ["A carrier's mass is the harmonic mean over directions.", "The distance to the next band is the least at one k-point, among the states within 0.1 eV of the edge.", "The masses are averaged over magnetic domains.", "A density-of-states mass is that of one band with both spins which would hold as many carriers.", "The moments are held in their order, which a real crystal may have lost at 300 K. Another order, even of nearly the same energy, can halve or double a heavy mass.", "Values are capped at 50 mₑ. A heavier mass is only rough, and the interpolation's noise can make it far too light.", "The calculated cell is nearly 4 copies of a smaller one. That folds the bands, so the next band can be the same one, brought from another wavevector.", "In reality an actinide's 5f bands are much changed by spin–orbit coupling and by correlation, which are left out, so the figures for any edge that is made of them are only a rough guide.", "The remaining notes are on the crystal's structure and ground state.", "A partly filled 5f shell has several states in r²SCAN, and a calculation can end in one that is up to 0.1 eV per atom above the lowest, with another gap and another ranking of the magnetic orders.", "r²SCAN puts the filled 5f levels of plutonium too high and the empty ones too low, so the real gap may be much wider than r²SCAN's.", "With spin–orbit coupling a gap in r²SCAN+rVV10 is usually too narrow, so it needn't be nearer the real one than the gap without.", "r²SCAN+rVV10 can choose the wrong magnetic order, or give one to a crystal that really has none."], "caution": "Some of these results are doubtful; see the notes after them.", "structure": {"cell": {"a": 8.556, "c": 24.066}, "sites": [["Cs", "3a", 0, 0, 0], ["Cs", "9e", 0.5, 0, 0], ["La", "9d", 0.5, 0, 0.5], ["Pu", "3b", 0, 0, 0.5], ["S", "6c", 0, 0, 0.2301], ["S", "18h", 0.1634, 0.8366, 0.5624]], "relaxed_in": "r²SCAN+rVV10", "starting_structure": "a calculated one from the Alexandria database"}, "values": {"electron_mass_mₑ": 12, "electron_masses_by_direction_mₑ": {"in the ab plane": 8.4, "along c": "over 50"}, "electron_density_of_states_mass_mₑ": 8.4, "effective_density_of_conduction_states_at_300_K_per_cm3": 6.1e+20, "distance_to_the_next_conduction_band_of_its_spin_eV": 0.0, "distance_to_the_conduction_bottom_of_the_other_spin_eV": 0.34, "hole_mass_mₑ": "over 50", "hole_masses_by_direction_mₑ": {"in the ab plane": "over 50", "along c": "over 50"}, "hole_density_of_states_mass_mₑ": 11, "effective_density_of_valence_states_at_300_K_per_cm3": 9.5e+20, "distance_to_the_next_valence_band_of_its_spin_eV": 0.12, "distance_to_the_valence_top_of_the_other_spin_eV": 1.52}, "ground_state": {"method": "r²SCAN+rVV10", "program": "dft", "energy_above_hull_meV_per_atom": 4, "magnetic_order": "ferromagnetic", "kind_of_order_is_decided_in_this_method": false}, "notes_on_the_results": {"notes": ["Electrons: 8.39 mₑ in the ab plane and 130 along c, with a harmonic mean of 12.2. Their density-of-states mass, that of one band with both spins which would hold as many carriers as all their valleys do, is 8.35 mₑ. At the edge's own wavevector, the next band of its spin lies 0.15 eV higher. Among the states within 0.1 eV of the edge, that vertical distance falls to zero. The other spin's edge lies about 0.34 eV higher.", "Holes: 250 mₑ in the ab plane and 390 along c, with a harmonic mean of 290. Their density-of-states mass, that of one band with both spins which would hold as many carriers as all their valleys do, is 11.3 mₑ. At the edge's own wavevector, the next band of its spin lies 0.12 eV lower. Among the states within 0.1 eV of the edge, that vertical distance is no smaller. The other spin's edge lies about 1.52 eV lower.", "The gap of these bands, 0.95 eV, is well under HSE06's, 2.47, so their edges may be other states than the real ones, or have other shapes.", "The remaining notes are on the crystal's structure and ground state.", "The ground state's moments on plutonium are the spins alone, without the orbital moments that spin–orbit coupling brings. The real moments on plutonium, and their order, may be quite different, or they may vanish.", "The magnetic order is undecided, since the lowest states are too close to rank with confidence. The spins lie 8.6 Å or more apart and hardly couple, so they would be paramagnetic at all but the lowest temperatures."], "on_the_method": {"known_error": "We have no test on magnets or on bands as narrow as its electrons' and holes', whose masses depend strongly on the functional, and whose real carriers often hop as small polarons."}}, "run_times": {"this_property": ["r²SCAN+rVV10 single point with band energies, 5 runs (16 atoms, 96 k-points, spin-polarised): from 43 s (bands at 37 k-points) to 4.5 min (bands at 320 k-points) on 16 vCPUs, summing to 12 min.", "BoltzTraP2, band interpolation and Boltzmann transport (16 atoms, 11 bands, 305 irreducible k-points): 5 s on 4 vCPUs (Intel Xeon).", "Together these used 3.1 vCPU-hours."]}}